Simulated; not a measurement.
{"formula": "Zr3Co8Al", "space_group": "P3m1", "property": "magnetic moments under pressure", "method": {"name": "r²SCAN, from cells of slightly less and more volume with the shape and atoms relaxed, at 0 K", "program": "dft", "known_error": "In our tests of r²SCAN on three strongly magnetic metals, the net moment's fall with pressure was within 12% of the measured one in two of them, but three times too small in YFe₂, and in 29 crystals whose d ln m/d ln V was 1 or more, another meta-GGA found no magnetic order in half, and typically differed by a factor of two in the rest."}, "notes": ["The remaining notes are on the crystal's structure and ground state.", "r²SCAN puts the magnetic metals Cr, Fe and Co too low in energy beside many of their compounds, so one that has been made can seem unstable, most of all where that element is among its competing phases.", "r²SCAN can give a metal moments that are too large, or that the real one lacks, and can choose the wrong order."], "caution": "The crystal's structure or ground state is in some doubt; see the notes after the results.", "values": {"log_moment_slope_with_log_volume": 1.54, "hydrostatic_bulk_modulus_GPa": 159}, "structure": {"cell": {"a": 4.809, "c": 8.113}, "sites": [["Zr", "1a", 0, 0, 0], ["Zr", "1a", 0, 0, 0.3802], ["Zr", "1b", "1/3", "2/3", 0.5253], ["Co", "1c", "2/3", "1/3", 0.4404], ["Co", "1c", "2/3", "1/3", 0.9409], ["Co", "3d", 0.4981, 0.5019, 0.1896], ["Co", "3d", 0.8352, 0.1648, 0.6981], ["Al", "1b", "1/3", "2/3", 0.8861]], "relaxed_in": "r²SCAN", "starting_structure": "a guess, made by putting other elements into another crystal's structure, and relaxing or resizing it with learned potentials"}, "ground_state": {"method": "r²SCAN", "program": "dft", "energy_above_hull_meV_per_atom": 76, "magnetic_order": "antiferromagnetic", "kind_of_order_is_decided_in_this_method": false}, "notes_on_the_results": {"notes": ["With 2% less and more volume (steps of 0.02 in ln V), and the shape and atoms relaxed, in the same magnetic order, the pressure changes by +3.31 and −3.05 GPa, which is a bulk modulus of 159 GPa. Each 1% of volume changes a by 0.30% and c by 0.39%.", "The integral of the spin density's size, which is 1.25 μB per atom, changes by −3.19% when squeezed and by +2.98% when stretched, so d ln m/d ln V is 1.54.", "The remaining notes are on the crystal's structure and ground state.", "Another structure of this formula, one from the Materials Project in space group R3m, lies 11 meV per atom below the crystal.", "The magnetic order is undecided, since the lowest states are too close to rank with confidence."]}, "run_times": {"this_property": ["r²SCAN relaxation in a fixed cell, 5 runs (24 atoms, 300 k-points, spin-polarised): from 77 s (2 steps) to 2.1 min (4 steps) on 16 vCPUs (Intel Xeon), summing to 8.4 min."]}}